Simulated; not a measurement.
{"subject": "Diffusion of one Re adatom on Nb(100)", "series": ["Adatoms on Nb(100), in which the adatom changes", "Re adatoms on metals' bcc (100) faces, in which the substrate's metal changes"], "substrate": "The cell has Nb₉₆ and one adatom, in 13.17 × 13.17 Å at 90°, and is 23.7 Å high. It was cut from the bcc crystal (a = 3.294 Å in r²SCAN+rVV10), and its lowest 32 atoms are held. The clean slab was relaxed in each semilocal method, also from one random shake, which found nothing lower by over 0.02 eV. No other reconstruction was tried, whatever the real face does.", "method": {"r²SCAN+rVV10": "Plane-wave PAW in the DFT code, with a cutoff of 450 eV (the middle of a smooth one), 3 × 3 k-points centred on Γ, Gaussian smearing of 0.15 eV extrapolated to zero, and a dipole correction. Sites and saddles were run without spin, unless a test of each found a lower magnetic state. Each site and saddle is converged to 0.03 eV/Å on DFT's own forces, and each saddle's DFT curvature along its path is negative or nearly zero, unless a doubt says otherwise. Forces had an SCF tolerance of 1e-6 eV an atom, which is looser than the default. Each energy had the default, and the program's search for lower electronic states.", "PBEsol": "Converged in the same way at its own lattice constant (-0.7%), with a cutoff of 420 eV. r²SCAN+rVV10's points didn't give its barriers, so it had a search of its own, from those paths.", "RPBE": "Converged in the same way at its own lattice constant (+1.1%), with a cutoff of 420 eV. r²SCAN+rVV10's points didn't give its barriers, so it had a search of its own, from those paths.", "search": "The learned potential PET-MAD-S v1.6.0 and then PET-OMAD-S v1.0.0, corrected to this case's 35 r²SCAN+rVV10 points, proposed the structures. From 5 unlike places it found 2 sites and traced 2 paths between sites, and 2 exchanges with one surface atom, of which DFT followed the lowest if it came within about 0.6 eV of the hops. Every energy here is DFT's, but which sites a saddle joins, and the stability of each point in other directions, rest on that corrected potential.", "left_out": "The energies have no zero-point or thermal part, and no spin–orbit coupling. The cell is neutral, and the surface has no defects but those named."}, "known_errors": ["Against 87 measured barriers on flat faces, mostly of metals, r²SCAN+rVV10's median error is 26% (0.08 eV), more often too high than too low, which misses our mark of 20%. Between cases that share an adatom or a substrate and differ by over 0.1 eV, it has the right order in 169 of 186 pairs, with a mean error of 47% of the mean difference. The measurements have errors too, and those of different laboratories sometimes differ severalfold. On the 67 that all three have, the median errors are 25% in r²SCAN+rVV10, 26% in PBEsol and 19% in RPBE.", "Against 26 measured adsorption energies of metal atoms, nearly all on metals, r²SCAN+rVV10's median error is 26% (0.53 eV; always guessing the measured median gives 15%), and it binds too strongly in 21. That misses our mark of 10%.", "A harder search from other starts, begun on another potential, was made for 24 random cases of this sort. It changed none of 31 barriers by over 0.03 eV, and 2 more had a value in only one of the searches. Rearranged structures are only met by chance, and it met one over 0.1 eV below the usual search's lowest in 1 of those cases. In one its lowest site was 1.6 eV (20%) higher.", "In 15 random cases on flat metals, two more layers with a finer k-mesh and more vacuum changed barriers by a mean of 0.01 eV (2% of their mean size) and at most 0.03 eV, and adsorption energies by a mean of 0.04 eV (1% or less of their mean size) and at most 0.14 eV. In 1 case the larger cell gave no barrier. In one more the two cells' lowest sites were unlike structures, 2.8 eV apart.", "In 11 random cases on flat metals, a wider cell changed barriers by a mean of 0.01 eV (3% of their mean size) and at most 0.07 eV, and adsorption energies by a mean of 0.04 eV (1% of their mean size) and at most 0.11 eV. In one more the two cells' lowest sites were unlike structures, 1.1 eV apart."], "meanings": "An adsorption energy is from the clean slab and the free atom, and is negative where the atom binds. A barrier for hopping is the highest saddle on the lowest route that was found from the adatom's lowest site to a copy of it, less that site's energy. A structure counts as rearranged, and not as a site, if an atom of the slab has left its place, or if the adatom lies over 2 Å below where it would touch the slab from above (by covalent radii). In an exchange the adatom takes a surface atom's place, and that atom becomes the adatom. Its barrier also counts from the lowest site.", "energies_eV": {"barrier for hopping, in the easiest direction": {"r²SCAN+rVV10": 1.528, "PBEsol": 1.553, "RPBE": 1.573}, "barrier for exchange with a surface atom": {"r²SCAN+rVV10": 1.871, "PBEsol": 1.822, "RPBE": 1.881}, "adsorption energy": {"r²SCAN+rVV10": -7.832, "PBEsol": -8.677, "RPBE": -7.114}}, "agreement_between_methods": ["The barrier for hopping spans 0.045 eV among these 3 methods, or 3% of their mean size.", "The adsorption energy spans 1.563 eV among these 3 methods, or 20% of their mean size.", "Of the easiest hop and exchange, the easiest hop is lower in r²SCAN+rVV10, PBEsol and RPBE.", "They agree on the sign of each energy that more than one of them gives."], "rates_per_second": {"about": "At 25, 100, 250 and 400 °C, for crossing one copy of that saddle from the site that its barrier counts from, by transition-state theory with no tunnelling or recrossing. Every method takes r²SCAN+rVV10's prefactors, which treat the adatom alone, on a held slab, as a quantum harmonic oscillator. The prefactors haven't been checked against measurements, and an error of 0.1 eV in a barrier changes a rate 49-fold at 25 °C and 5.6-fold at 400 °C.", "hopping, in the easiest direction": {"prefactor": "3.4e12, 3.3e12, 3.3e12, 3.3e12 (from vibrations of 3.2, 3.2 and 4.8 THz at the site, and 3.7 and 4.0 THz across the saddle)", "r²SCAN+rVV10": "5.0e-14, 7.7e-9, 6.3e-3, 1.2e1", "PBEsol": "1.9e-14, 3.5e-9, 3.6e-3, 7.8e0", "RPBE": "8.6e-15, 1.9e-9, 2.3e-3, 5.5e0", "fastest_over_slowest": "5.8, 4.1, 2.7, 2.2"}, "exchange with a surface atom": {"prefactor": "3.4e12, 3.3e12, 3.3e12, 3.3e12 (assumed to be that for hopping in the easiest direction, so these rates may be tenfold off or more)", "r²SCAN+rVV10": "7.9e-20, 1.8e-13, 3.1e-6, 3.3e-2", "PBEsol": "5.3e-19, 8.2e-13, 9.3e-6, 7.6e-2", "RPBE": "5.4e-20, 1.3e-13, 2.5e-6, 2.7e-2", "fastest_over_slowest": "9.9, 6.3, 3.7, 2.8"}}, "routes_in_r²SCAN+rVV10": {"barrier for hopping, in the easiest direction": "Routes of this height span the whole plane. On the corrected potential one of them has 2 moves, of 1.8 and 1.7 Å, and advances by (3.3, 0.0) Å.", "barrier for exchange with a surface atom": "On the corrected potential the Nb atom that is pushed out ends 4.4 Å from where the adatom was."}, "sites_and_saddles_in_r²SCAN+rVV10": {"lowest site": {"place": "a fourfold hollow", "nearest_neighbours_A": "4 Nb at 2.53, 1 Nb at 3.02", "height_over_the_clean_slab's_outermost_atom_A": 1.47, "most_displaced_atom_of_the_slab": "Nb, by 0.23 Å", "adatom's_Bader_charge_e": -1.14, "adatom's_Hirshfeld_moment_muB": 0.0, "change_in_the_work_function_eV": 0.01, "atoms_around_the_adatom_A": "Re 0.00 0.00 0.00; Nb -1.53 -1.53 -1.31; Nb 1.53 -1.53 -1.31; Nb 1.53 1.53 -1.31; Nb -1.53 1.53 -1.31; Nb 0.00 0.00 -3.02"}, "saddle of the hop": {"energy_over_the_lowest_site_eV": 1.528, "place": "0.7 Å from a bridge", "nearest_neighbours_A": "2 Nb at 2.37, 1 Nb at 2.55", "height_over_the_clean_slab's_outermost_atom_A": 0.94, "most_displaced_atom_of_the_slab": "Nb, by 0.60 Å", "adatom's_Bader_charge_e": -1.21, "adatom's_Hirshfeld_moment_muB": 0.04, "cell's_moment_muB": 0.78, "change_in_the_work_function_eV": 0.23, "adatom's_rough_share_of_the_motion_along_the_path": 0.76, "atoms_around_the_adatom_A": "Re 0.00 0.00 0.00; Nb -2.19 -0.62 -0.68; Nb 2.19 -0.62 -0.68; Nb 0.00 0.90 -2.38; Nb 1.58 2.42 -0.84; Nb -1.58 2.42 -0.84; Nb 0.00 -2.20 -2.17"}, "saddle of the exchange": {"energy_over_the_lowest_site_eV": 1.871, "nearest_neighbours_A": "1 Nb at 2.44, 1 Nb at 2.45, 1 Nb at 2.53, 1 Nb at 2.69", "height_over_the_clean_slab's_outermost_atom_A": 0.53, "most_displaced_atom_of_the_slab": "Nb, by 1.30 Å, with its neighbours 1 Re at 2.53, 1 Nb at 2.53, 1 Nb at 2.65, 1 Nb at 2.89, 1 Nb at 2.99 Å", "adatom's_Bader_charge_e": -1.27, "adatom's_Hirshfeld_moment_muB": 0.0, "change_in_the_work_function_eV": 0.24, "adatom's_rough_share_of_the_motion_along_the_path": 0.64, "atoms_around_the_adatom_A": "Re 0.00 0.00 0.00; Nb 0.55 0.87 -2.22; Nb 2.33 -0.70 -0.31; Nb -2.18 -1.29 0.11; Nb -1.13 2.40 -0.41; Nb 0.35 -2.29 -1.80; Nb 1.98 2.34 -0.49; Nb -2.73 0.72 -1.89; Nb -1.18 -0.82 -3.67"}, "end of the exchange": {"nearest_neighbours_A": "1 Nb at 2.48, 1 Nb at 2.58, 2 Nb at 2.69, 1 Nb at 2.80", "height_over_the_clean_slab's_outermost_atom_A": -0.1, "most_displaced_atom_of_the_slab": "Nb, by 2.57 Å, with its neighbours 1 Re at 2.48, 2 Nb at 2.61, 1 Nb at 2.72, 1 Nb at 3.07 Å", "place": "in the place of the atom that it pushed out", "adatom's_Bader_charge_e": -1.21, "adatom's_Hirshfeld_moment_muB": 0.0, "change_in_the_work_function_eV": -0.04, "atoms_around_the_adatom_A": "Re 0.00 0.00 0.00; Nb -1.34 1.34 1.60; Nb -1.51 1.51 -1.46; Nb 1.77 1.51 -1.35; Nb -1.51 -1.77 -1.35; Nb 1.75 -1.75 -1.31; Nb 0.14 -0.14 -3.06; Nb 0.10 3.06 0.25; Nb -3.06 -0.10 0.25; Nb 0.10 -3.38 0.12; Nb 3.38 -0.10 0.12"}, "other site 1": {"energy_over_the_lowest_site_eV": 1.472, "place": "a bridge", "nearest_neighbours_A": "2 Nb at 2.35, 1 Nb at 2.65, 1 Nb at 2.67", "height_over_the_clean_slab's_outermost_atom_A": 0.87, "most_displaced_atom_of_the_slab": "Nb, by 0.69 Å", "adatom's_Bader_charge_e": -1.18, "adatom's_Hirshfeld_moment_muB": 0.05, "cell's_moment_muB": 1.0, "change_in_the_work_function_eV": 0.23, "atoms_around_the_adatom_A": "Re 0.00 0.00 0.00; Nb -2.28 0.03 -0.59; Nb 2.28 0.03 -0.59; Nb 0.00 -1.51 -2.17; Nb 0.00 1.58 -2.16; Nb 1.64 -3.07 -0.79; Nb -1.64 -3.07 -0.79; Nb -1.64 3.16 -0.80; Nb 1.64 3.16 -0.80"}}, "in_the_other_searches": {"PBEsol": {"lowest site": {"place": "a fourfold hollow", "nearest_neighbours_A": "3 Nb at 2.52, 1 Nb at 2.53, 1 Nb at 3.00", "size_of_the_adatom's_moment_muB": 0.0}, "saddle of the easiest hop": {"place": "0.6 Å from a bridge", "nearest_neighbours_A": "2 Nb at 2.37, 1 Nb at 2.54", "size_of_the_adatom's_moment_muB": 0.0}}, "RPBE": {"lowest site": {"place": "a fourfold hollow", "nearest_neighbours_A": "4 Nb at 2.56, 1 Nb at 3.05", "size_of_the_adatom's_moment_muB": 0.0}, "saddle of the easiest hop": {"place": "0.6 Å from a bridge", "nearest_neighbours_A": "2 Nb at 2.40, 1 Nb at 2.57", "size_of_the_adatom's_moment_muB": 0.0}}}, "clean_surface": {"work_function_eV": {"r²SCAN+rVV10": 3.64, "PBEsol": 3.66, "RPBE": 3.39}, "top_layer's_d_band_centre_from_the_Fermi_level_eV": {"r²SCAN+rVV10": {"Nb": 0.66}}}, "free_atom": {"moment_muB": {"r²SCAN+rVV10": 5.0, "PBEsol": 5.0, "RPBE": 5.0}}, "run_times": ["r²SCAN+rVV10 relaxation of a bulk metal in the DFT code (1 atoms): 10 s on 8 vCPUs (AMD EPYC).", "r²SCAN+rVV10 relaxation of a clean slab (96 atoms): 1,505 s on 16 vCPUs (AMD EPYC).", "search for sites and paths on the learned potential PET-MAD-S v1.6.0 (97 atoms): 178 s on 8 vCPUs (Intel Xeon).", "r²SCAN+rVV10 single points that steer the search in the DFT code, 5 runs (97 atoms): 15 to 42 s each on one H100.", "search for sites and paths on the learned potential PET-OMAD-S v1.0.0, corrected to the DFT points so far, 14 runs (97 atoms): 119 to 535 s each on 8 vCPUs (AMD EPYC, Intel Xeon).", "r²SCAN+rVV10 points that settle a minimum, and its search for lower states, in the DFT code, 3 runs (97 atoms): 83 to 175 s each on one H100.", "r²SCAN+rVV10 points that settle a saddle, and its search for lower states, in the DFT code, 2 runs (97 atoms): 174 to 191 s each on one H100.", "r²SCAN+rVV10 single point of a clean slab, with the search for lower states, in the DFT code (96 atoms): 2,869 s on 16 vCPUs (Intel Xeon).", "r²SCAN+rVV10 states of a free atom in the DFT code (1 atoms): 34 s on 8 vCPUs (AMD EPYC).", "r²SCAN+rVV10 single points for the adatom's vibrations in the DFT code, 2 runs (97 atoms): 27 to 68 s each on one H100.", "PBEsol relaxation of a bulk metal in the DFT code (1 atoms): 8 s on 8 vCPUs (AMD EPYC).", "PBEsol relaxation of a clean slab, 2 runs (96 atoms): 76 to 498 s each on 16 vCPUs (Intel Xeon).", "PBEsol single point of a clean slab, with the search for lower states, in the DFT code (96 atoms): 527 s on 16 vCPUs (Intel Xeon).", "PBEsol states of a free atom in the DFT code (1 atoms): 11 s on 8 vCPUs (AMD EPYC).", "PBEsol points that settle a minimum, and its search for lower states, in the DFT code, 3 runs (97 atoms): 33 to 46 s each on one H100.", "PBEsol points that settle a saddle, and its search for lower states, in the DFT code, 5 runs (97 atoms): 39 to 68 s each on one H100.", "PBEsol single points that steer the search in the DFT code (97 atoms): 17 s on one H100.", "RPBE relaxation of a bulk metal in the DFT code (1 atoms): 8 s on 8 vCPUs (AMD EPYC).", "RPBE relaxation of a clean slab, 2 runs (96 atoms): 34 to 669 s each on 16 vCPUs (AMD EPYC).", "RPBE single point of a clean slab, with the search for lower states, in the DFT code (96 atoms): 440 s on 16 vCPUs (AMD EPYC).", "RPBE states of a free atom in the DFT code (1 atoms): 10 s on 8 vCPUs (AMD EPYC).", "RPBE points that settle a minimum, and its search for lower states, in the DFT code, 4 runs (97 atoms): 33 to 55 s each on one H100.", "RPBE points that settle a saddle, and its search for lower states, in the DFT code, 5 runs (97 atoms): 37 to 67 s each on one H100.", "RPBE single points that steer the search in the DFT code (97 atoms): 28 s on one H100."]}